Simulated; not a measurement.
{"material": "amorphous Ge₂₅As₂₄Te₅₁", "nominal_atomic_percent": {"As": 24.0, "Ge": 25.0, "Te": 51.0}, "how_its_cells_were_made": "A learned potential (a NEP) cooled 6 melts of about 100 atoms (starting temperature 1200 K) at 0.7 K/ps, under 0.3 GPa, and another, PET-MAD, annealed them. VASP, in r²SCAN+rVV10 without spin, then relaxed each glass's atoms and volume at 0 K. The melts were cooled under a load, which was chosen to bring six trial glasses near their measured densities. So fast a quench leaves more disorder than a real glass has, and the composition may really crystallise or unmix.", "cell": "Number 2 of 6. One cell's values scatter about the glass's.", "atoms_in_the_cell": {"As": 24, "Ge": 25, "Te": 51}, "structure": {"method": "A learned potential's quench, last relaxed in r²SCAN+rVV10 by our DFT code.", "cubic_cell_side_angstrom": 14.688, "positions_angstrom": {"As": [[5.9, 5.7, 11.65], [11.6, 7.29, 2.19], [0.55, 8.67, 5.66], [5.39, 14.26, 5.05], [9.21, 12.7, 9.46], [9.88, 8.5, 3.52], [9.34, 5.08, 6.89], [5.82, 10.12, 5.85], [12.14, 5.87, 9.06], [10.61, 5.7, 12.35], [12.03, 14.23, 5.12], [4.83, 4.74, 13.7], [4.87, 14.12, 2.57], [13.05, 13.49, 1.68], [12.83, 6.81, 12.49], [0.46, 7.78, 3.35], [5.05, 6.83, 0.39], [0.45, 1.1, 13.66], [8.81, 7.54, 6.95], [14.09, 5.96, 10.51], [10.75, 4.32, 10.31], [14.44, 0.03, 11.5], [0.59, 11.08, 4.77], [2.89, 7.91, 3.12]], "Ge": [[7.83, 0.08, 9.82], [5.65, 2.77, 8.55], [12.77, 8.33, 5.6], [6.79, 13.71, 14.08], [8.6, 4.99, 9.28], [7.27, 4.72, 5.57], [13.15, 4.72, 7.09], [10.9, 11.0, 6.68], [11.55, 13.5, 9.53], [2.89, 9.76, 8.22], [6.83, 3.73, 10.47], [8.98, 9.52, 1.47], [1.2, 2.77, 8.75], [5.9, 3.25, 2.2], [2.1, 8.87, 11.5], [3.06, 13.04, 13.15], [12.61, 2.3, 7.54], [6.17, 11.31, 14.39], [5.13, 5.53, 2.53], [10.01, 11.08, 12.59], [13.9, 10.72, 10.96], [13.16, 1.04, 0.51], [4.26, 12.02, 5.38], [4.96, 14.54, 12.58], [11.37, 4.36, 14.31]], "Te": [[8.05, 1.84, 11.74], [7.85, 7.51, 9.38], [8.6, 7.63, 14.38], [0.72, 8.69, 9.18], [14.46, 10.1, 2.25], [11.7, 10.38, 4.14], [7.32, 14.56, 1.79], [2.21, 6.32, 12.24], [7.49, 1.27, 7.5], [12.29, 5.99, 4.5], [7.57, 9.85, 12.68], [3.65, 10.69, 14.1], [3.77, 1.75, 1.93], [4.41, 9.81, 10.32], [5.04, 4.71, 6.97], [11.21, 1.97, 5.36], [6.88, 6.81, 4.01], [1.5, 13.85, 0.38], [7.09, 3.66, 14.6], [1.14, 4.93, 7.34], [9.11, 12.89, 6.8], [11.38, 1.42, 9.69], [11.18, 8.53, 7.82], [2.73, 11.34, 3.32], [12.42, 12.97, 12.03], [5.7, 13.33, 10.39], [3.98, 8.33, 6.31], [6.53, 10.67, 8.28], [0.05, 0.82, 7.4], [3.73, 2.03, 11.94], [14.37, 14.46, 3.76], [2.38, 12.14, 7.21], [3.35, 1.03, 5.76], [6.63, 10.46, 2.11], [13.84, 4.84, 0.32], [9.79, 5.48, 1.53], [10.71, 13.69, 2.89], [0.41, 9.85, 13.24], [10.86, 1.81, 14.23], [2.5, 7.33, 0.56], [10.88, 10.92, 0.43], [14.66, 3.37, 11.01], [11.77, 8.95, 11.34], [2.92, 5.35, 3.83], [13.99, 2.8, 2.25], [13.02, 11.95, 7.93], [3.51, 1.24, 8.99], [9.08, 13.64, 12.93], [7.63, 2.61, 4.02], [3.78, 5.66, 10.06], [1.64, 13.03, 10.93]]}}, "density": {"method": "The volume that VASP's r²SCAN+rVV10 gave after the learned potential's quench.", "known_error": "It was about 4% under the measured density in 32 chalcogenide glasses and films.", "g_per_cm3": 5.3}, "thermal_conductivity": {"method": "Calculated by the harmonic theory of Allen and Feldman, in r²SCAN+rVV10 without spin, by our plane-wave PAW DFT code. That relaxed the cell's atoms again at its volume, to 0.003 eV/Å, and found its force constants by perturbation theory, at 300 eV and Γ. They were interpolated to 4×4×4 wavevectors, with the long-ranged forces of the Born charges. A mode's diffusivity sums its couplings to the others by the heat flux, and we gave that sum's delta function a Gaussian's standard deviation of 0.33 meV, which is four spacings of the lower half of the modes. The modes have Bose–Einstein statistics, and the structure is frozen at every temperature. Anharmonicity, the long free paths of sound waves, any electrons' heat and a film's interfaces are left out.", "known_error": "It usually reads low, and it failed its check on changes. For about 35 chalcogenide glasses and films at room temperature, it gave a median of about 0.75 of the measured value, and 0.6 to 1.15 for eight in ten. Most bulk selenides read about 0.7, as did Ge₂Sb₂Te₅, the best-measured film, while one laboratory's films and two Te-rich glasses mostly read high. It followed the changes among bulk Ge–Ga–Se glasses, but among like tellurides it did worse than assuming none. Other temperatures are unchecked, and many such glasses soften or crystallise below 600 K.", "at_300_k_w_per_m_k": 0.137, "along_x_y_and_z_at_300_k_w_per_m_k": [0.134, 0.134, 0.143], "by_temperature_w_per_m_k": {"100 K": 0.127, "150 K": 0.133, "200 K": 0.135, "250 K": 0.137, "300 K": 0.137, "400 K": 0.138, "500 K": 0.138, "600 K": 0.138}}, "dielectric_response": {"method": "Perturbation theory in r²SCAN+rVV10 by our DFT code, on one shifted k-point, with the ions' part from the harmonic modes at Γ. One soft mode can dominate that part in a cell.", "known_error": "These weren't checked against measurements, and defect levels in a quenched cell's gap can inflate them. In 99 chalcogenide cells the electronic constant was a median 6% above that of a method in VASP, and the static one 9%. In this cell, the program warned that the k-points may be too few for this response.", "electronic_dielectric_constant": 17.0, "static_dielectric_constant": 26.4, "mean_born_charges_e": {"As": 0.28, "Ge": 1.71, "Te": -0.97}}, "run_times": ["r²SCAN+rVV10 relaxation, perturbation theory with a field and Allen–Feldman sums in our DFT code (100 atoms): 1,331 s on 16 vCPUs (AMD EPYC)."]}